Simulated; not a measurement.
{"formula": "Li3Mg2TaO6", "space_group": "C2/m", "property": "effective masses", "method": {"name": "r²SCAN without spin–orbit coupling or phonons, as the bare bands' conductivity masses, averaged over each edge's carriers at 300 K", "program": "The DFT code and BoltzTraP2 26.3.1", "known_error": "In our tests against HSE06 with spin–orbit coupling, r²SCAN's mean masses were 8% off for the electrons of 12 semiconductors and 13% off for the holes of nine, which were mostly too light."}, "notes": ["A carrier's mass is the harmonic mean over directions.", "The distance to the next band is the least at one k-point, among the states within 0.1 eV of the edge.", "Coordinates of k are in the reciprocal axes of the conventional cell.", "The remaining notes are on the crystal's structure and ground state.", "In a wide-gap oxide of Ti, V, Nb, Ta, Mo or W, the gap in r²SCAN is typically 0 to 15% below the measured edge of absorption, by our tests."], "structure": {"cell": {"a": 5.189, "b": 8.977, "c": 5.14, "beta": 109.77}, "sites": [["Li", "2a", 0, 0, 0], ["Li", "4g", 0, 0.3282, 0], ["Mg", "4h", 0, 0.1664, 0.5], ["Ta", "2d", 0, 0.5, 0.5], ["O", "4i", 0.2563, 0, 0.7268], ["O", "8j", 0.2365, 0.3399, 0.7304]], "relaxed_in": "r²SCAN", "starting_structure": "a calculated one from the Alexandria database"}, "values": {"electron_mass_mₑ": 1.6, "electron_masses_by_direction_mₑ": {"along b": 1.2, "at 4° from [101]": 1.3, "at 4° from [10−1]": 3.7}, "electron_density_of_states_mass_mₑ": 2.0, "effective_density_of_conduction_states_at_300_K_per_cm3": 6.9e+19, "conduction_bottom_at": "zone-boundary point k = (0, 1, 0)", "distance_to_the_next_conduction_band_eV": 0.28, "hole_mass_mₑ": 2.0, "hole_masses_by_direction_mₑ": {"at 9° from the normal to the ab plane": 1.1, "at 9° from a": 3.0, "along b": 4.0}, "hole_density_of_states_mass_mₑ": 6.0, "effective_density_of_valence_states_at_300_K_per_cm3": 3.7e+20, "valence_top_at": "near k = (0.24, 0.19, −0.07)", "distance_to_the_next_valence_band_eV": 0.02}, "ground_state": {"method": "r²SCAN", "program": "dft", "energy_above_hull_meV_per_atom": 16, "magnetic_order": "none"}, "run_times": {"this_property": ["r²SCAN single point with band energies, 5 runs (12 atoms, 100 k-points): from 6 s (bands at 150 k-points) to 9 s (bands at 320 k-points) on 16 vCPUs (Intel Xeon), summing to 38 s.", "r²SCAN single point with band energies (12 atoms, 100 k-points, bands at 1 k-point): 5 s on 4 vCPUs (AMD EPYC).", "BoltzTraP2, band interpolation and Boltzmann transport (12 atoms, 6 bands, 664 irreducible k-points): 15 s on 4 vCPUs (AMD EPYC).", "Together these used 11 vCPU-minutes."]}}